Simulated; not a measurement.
{"formula": "RhS4", "space_group": "P2_1/c", "property": "relaxed structure and formation energy", "method": {"name": "r²SCAN+rVV10", "program": "dft", "known_error": "On layered crystals in our tests, it missed measured formation enthalpies by 0.08 eV per atom and volumes by 1.9% on average. Its competing phases and elements may have used one too. Put on one zero, their energies agreed within 0.13 meV per atom in nine of ten, but about one magnetic run in fifty ended in another state."}, "notes": ["A learned potential took the relaxation's first steps, and DFT finished it. No distortion of lower symmetry was looked for, except any that an order of spins or orbitals brings, so the crystal may be unstable against one.", "The hull is built from a list of measured and predicted phases of these elements, in the same method. Most of those were relaxed by a learned potential and then loosely by DFT, which in a few left the potential's cell as it was.", "In our tests the cohesive energies of 22 transition metals missed by 0.4 eV per atom on average, and a compound carries its elements' errors in proportion.", "The states at the Fermi level are averaged over about 0.1 eV.", "A label such as S1 counts that element's sites, in the structure's order.", "The formation energy is relative to fcc Rh and orthorhombic S₈.", "Our list of phases has no other structure of this formula, so none was compared."], "structure": {"cell": {"a": 6.331, "b": 4.655, "c": 6.498, "beta": 90.35}, "sites": [["Rh", "2a", 0, 0, 0], ["S", "4e", 0.1897, 0.1674, 0.7119], ["S", "4e", 0.2777, 0.6768, 0.0449]], "relaxed_in": "r²SCAN+rVV10", "before_relaxation": {"source": "a calculated one from the Alexandria database", "space_group": "P2_1/c", "cell": {"a": 6.859, "b": 4.689, "c": 6.582, "beta": 91.39}, "sites": [["Rh", "2a", 0, 0, 0], ["S", "4e", 0.1767, 0.1672, 0.7156], ["S", "4e", 0.258, 0.6747, 0.0518]]}}, "values": {"formation_energy_eV_per_atom": -0.301, "energy_above_hull_meV_per_atom": 84, "cohesive_energy_eV_per_atom": 3.93, "band_gap_eV": 0.0, "states_at_fermi_level_per_eV_per_atom": 0.57, "unenhanced_sommerfeld_coefficient_mJ_per_K2_per_mol_of_atoms": 1.33, "density_g_per_cm3": 4.01, "volume_Å3_per_atom": 19.15, "magnetic_order": "none", "dimensions_of_bonding": 2, "is_polar": false, "nearest_neighbours_Å": {"S–S": 2.02, "Rh–S": 2.33}, "neighbours": {"Rh": "6 S (2 at 2.33, 2 at 2.36 and 2 at 2.39 Å) [RhS₆ octahedron, angles 86 to 94°]", "S1": "1 S at 2.02 Å and 2 Rh at 2.36 and 2.39 Å", "S2": "1 S at 2.02 Å and 1 Rh at 2.33 Å (S–S–Rh 112°)"}, "shortest_distances_of_other_pairs_Å": {"Rh–Rh": 4.0}, "lowest_mixture_of_other_formulas": [{"formula": "Rh3S8", "space_group": "P2_1/c", "share_of_atoms": 0.733, "formation_energy_eV_per_atom": -0.525, "structure_is_by_analogy": true}, {"formula": "S", "share_of_atoms": 0.267}], "energy_above_that_mixture_meV_per_atom": 84}, "notes_on_the_results": {"notes": ["Through its 6 S, Rh shares corners with 4 Rh (Rh–S–Rh 114°).", "The strongest bonds, judged by their lengths, form layers, and the shortest contact between those is S–S at 3.32 Å.", "No lower state came from starting with parallel or opposed spins."]}, "run_times": {"relaxation_and_ground_state": ["The learned potential PET-MAD, first guess at the structure, which DFT may not use (10 atoms): 21 s on 4 vCPUs (AMD EPYC).", "r²SCAN+rVV10 single point, 3 runs (10 atoms): from 7 s (160 k-points, light settings) to 8 s (48 k-points, spin-polarised) on 4 vCPUs (AMD EPYC), summing to 22 s.", "r²SCAN+rVV10 single point, 9 runs (light settings): from 5 s (10 atoms, 210 k-points) to 16 s (20 atoms, 105 k-points, spin-polarised) on 16 vCPUs (AMD EPYC), summing to 97 s.", "r²SCAN+rVV10 relaxation, 2 runs (10 atoms): 13 s (448 k-points, 4 steps) and 18 s (210 k-points, 9 steps) on 16 vCPUs (AMD EPYC).", "r²SCAN+rVV10 single point with band energies (10 atoms, 240 k-points, bands at 335 k-points): 12 s on 16 vCPUs (AMD EPYC).", "Together these used 40 vCPU-minutes."]}}